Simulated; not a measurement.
{"film": "amorphous In–Ga–Zn oxide (In:Ga:Zn = 4:2:3)", "defect": "one N in place of an O", "method": "Plane-wave PAW DFT in our DFT code, at the one k-point (¼, ¼, ¼) and at the film's own fixed lattice. r²SCAN found the structures, with the middle of a smooth cutoff at 330 eV in the searches and then at 540 eV. HSE06, DD-PBE0 and HISS are single points at those structures, at 510 eV. DD-PBE0 has 1/ε∞ = 0.267 of exact exchange, by the film's calculated ε∞, and HISS is a double range-separated hybrid. An even number of electrons was relaxed without spin, and then tested for a lower magnetic state in r²SCAN, but not in the hybrids. \"HSE06, relaxed\" is no single point, but has each structure converged again in HSE06. At each charge DFT relaxed starting structures about the site. Where a first round of those gave a form of the wanted sort, with an even number of electrons, a learned potential proposed more. The lowest form of that sort was taken, which needn't be the lowest in the cell. Where hops were searched, it then settled, step by step, into any lower minimum that it reaches with its charge kept, either over less than 0.2 eV or, if that minimum is no hop away, by a way no higher than its lowest hop. The film wasn't annealed about it. At −1 it's the ion N³⁻ at the chosen O's site, or within 2.5 Å of it. At 0 that N has one hole, and at +1 it's bonded to a neighbouring O, wherever the two then lie. A lone N with two holes, or one that is bonded to several O, wasn't searched. A single hole counts as trapped if two atoms have at least 0.45 of its spin in r²SCAN, by Hirshfeld's moments. r²SCAN tends to spread a hole, and to distort the film too little about it. It may find none where a hybrid would, and the hybrids' single points may bind one too weakly. That, or a missed form, would make the correlation energy U too low. A formation energy has the Fermi level at the same method's conduction edge, counts N from ½N₂ and O from ½O₂ at rest, and has Kumagai and Oba's correction for a charge's images. A level (q/q′) is the Fermi level at which those charges' lowest forms tie. Unless they say otherwise, levels are counted from the same method's conduction edge in the perfect cell, with its atoms at rest, so a positive one is in the band. The valence edge is that cell's highest filled level, and a level under it means that the holes would rather be in the band. Two charges' forms may lie at different places, and what is calculated from both then includes the energy of that move. A site that has no such form, as one that traps nothing, has no value. Two sites that lead to one form count once. Each quantity is over the sites that have it in all the methods shown, if there are at least four, and a method that lacks over a fifth of its sites isn't shown. Any groups are by the metals about the defect's anion, or for a level or a filling about the O that was taken out.", "film's_making": "The film is modelled by 6 cubic, periodic and stoichiometric cells of 168 atoms, with no surface and no hydrogen of their own. A learned potential cooled each from a melt, at 10 K/ps from 1,900 to 700 K, at no pressure. 2 more of this film's cells were dropped for beginning to crystallise. r²SCAN relaxed the cells to zero pressure, though a cube keeps a shear stress of about 1 GPa, and aged them: it put a vacancy (neutral, and +2) or a proton at each O, or a hydride beside each metal atom, relaxed, undid that and relaxed again, and kept any form that was over 0.04 eV lower with no O–O or metal–metal bond. A wider search can still find lower ones. A sputtered or ALD film isn't made so, and its structure may differ.", "known_errors": {"levels": "At 30 sites of ten such defects in three compositions, r²SCAN's search was repeated with up to twice the starts and other random shakes. Of their 55 forms, 51 kept their energy within 0.05 eV. The other four differed by 0.3 to 0.5 eV (20 to 35% of r²SCAN's mean gap), two each way, so a search can miss a lower form. In cells four times as large, relaxed again in r²SCAN at the lower cutoff and with no new search, 55 formation energies moved by 0.13 eV, and 39 levels by 0.12 (root mean squares; both about 9% of that gap). Those of charged added O, of two holes and of two trapped electrons moved by up to 0.5. At the same structures, 16 r²SCAN levels differed in VASP by 0.04 eV, and 47 formation energies by 0.08 (root mean squares; 3 and 6% of that gap). From each method's conduction edge, 27 two-electron levels of added O, and of N, F or Cl in an O's place, lay on average 0.60 eV higher in r²SCAN than in the RPA with G₀W₀'s edge, and 0.42 higher in HSE06 (20 and 14% of G₀W₀'s gap). DD-PBE0's and HISS's differed from the RPA's by 2 and 4% of it (root mean squares)."}, "lab_check": {"levels": "No energy or level of this defect in an amorphous film was compared with a measurement, so those and their trends with composition are unchecked. In crystals, the enthalpies of making Zn₃N₂, GaN and InN from their metals' oxides and N₂, with O₂ given off, were compared with measured ones, at 298 K and with r²SCAN's harmonic modes. HSE06's were 8% too low (0.39 eV for each N; a root mean square), which misses our bar of 0.2 eV, DD-PBE0's 8%, r²SCAN's 6% and HISS's 3%. HSE06's changes between metals were off by 22% of the measured changes, within our bar of 50%. In crystalline ZnO, the (0/−1) level's depth under the conduction edge was compared with a measured optical threshold. HSE06's was 45% too shallow (0.95 eV), which misses our bar of 0.3 eV, r²SCAN's 72%, DD-PBE0's 30% and HISS's 27%, though a threshold can overstate a level's depth. There HSE06 puts most of the neutral form's hole on N, as is observed. The level's change between oxides is unchecked. HSE06's gap of amorphous InGaZnO₄ is 21% under measured ones, and DD-PBE0's and HISS's are 8 to 9% over."}, "density_g/cm³": 6.04, "sites": "12 in 6 cells, each an O that was chosen at random, apart from its cell's others", "of_which_are_in_a_lower_form_of_their_cell,_to_which_the_defect_led,_and_needn't_be_typical": 1, "mean_gap_eV": {"r²SCAN": 1.11, "HSE06": 2.2, "DD-PBE0": 3.06, "HISS": 3.13, "HSE06, relaxed": 2.26}, "sites_with_a_form_from_r²SCAN's_search,_by_charge": {"+1": 12, "0": 12, "−1": 12}, "sites_with_both_even_charges,_by_the_stablest_at_the_conduction_edge": {"r²SCAN": {"−1": 11, "0": 1}, "HSE06": {"−1": 12}, "DD-PBE0": {"−1": 12}, "HISS": {"−1": 12}, "HSE06, relaxed": {"−1": 11}}, "the level (+1/−1) from the conduction edge, in eV": {"sites": 11, "mean": {"r²SCAN": -0.58, "HSE06": -0.75, "DD-PBE0": -1.12, "HISS": -1.15, "HSE06, relaxed": -0.78}, "standard_deviation": {"r²SCAN": 0.18, "HSE06": 0.18, "DD-PBE0": 0.18, "HISS": 0.2, "HSE06, relaxed": 0.18}, "least": {"r²SCAN": -0.99, "HSE06": -1.11, "DD-PBE0": -1.48, "HISS": -1.48, "HSE06, relaxed": -1.14}, "most": {"r²SCAN": -0.33, "HSE06": -0.46, "DD-PBE0": -0.82, "HISS": -0.77, "HSE06, relaxed": -0.49}}, "the level (+1/0) from the conduction edge, in eV": {"sites": 11, "mean": {"r²SCAN": -0.73, "HSE06": -0.76, "DD-PBE0": -1.15, "HISS": -1.31, "HSE06, relaxed": -0.78}, "standard_deviation": {"r²SCAN": 0.23, "HSE06": 0.22, "DD-PBE0": 0.22, "HISS": 0.26, "HSE06, relaxed": 0.22}, "least": {"r²SCAN": -1.0, "HSE06": -1.15, "DD-PBE0": -1.54, "HISS": -1.78, "HSE06, relaxed": -1.17}, "most": {"r²SCAN": -0.3, "HSE06": -0.42, "DD-PBE0": -0.83, "HISS": -1.04, "HSE06, relaxed": -0.45}}, "the level (0/−1) from the conduction edge, in eV": {"sites": 12, "mean": {"r²SCAN": -0.41, "HSE06": -0.71, "DD-PBE0": -1.06, "HISS": -0.94, "HSE06, relaxed": -0.74}, "standard_deviation": {"r²SCAN": 0.32, "HSE06": 0.38, "DD-PBE0": 0.39, "HISS": 0.48, "HSE06, relaxed": 0.37}, "least": {"r²SCAN": -1.04, "HSE06": -1.43, "DD-PBE0": -1.8, "HISS": -1.75, "HSE06, relaxed": -1.45}, "most": {"r²SCAN": 0.06, "HSE06": -0.14, "DD-PBE0": -0.47, "HISS": -0.25, "HSE06, relaxed": -0.18}}, "the level (+1/−1) over the valence edge, in eV": {"sites": 11, "mean": {"r²SCAN": 0.54, "HSE06": 1.45, "DD-PBE0": 1.94, "HISS": 1.98, "HSE06, relaxed": 1.49}, "standard_deviation": {"r²SCAN": 0.2, "HSE06": 0.19, "DD-PBE0": 0.19, "HISS": 0.21, "HSE06, relaxed": 0.2}, "least": {"r²SCAN": 0.26, "HSE06": 1.24, "DD-PBE0": 1.72, "HISS": 1.71, "HSE06, relaxed": 1.25}, "most": {"r²SCAN": 0.81, "HSE06": 1.74, "DD-PBE0": 2.24, "HISS": 2.38, "HSE06, relaxed": 1.78}}, "the level (+1/0) over the valence edge, in eV": {"sites": 11, "mean": {"r²SCAN": 0.39, "HSE06": 1.44, "DD-PBE0": 1.92, "HISS": 1.82, "HSE06, relaxed": 1.48}, "standard_deviation": {"r²SCAN": 0.24, "HSE06": 0.22, "DD-PBE0": 0.22, "HISS": 0.26, "HSE06, relaxed": 0.23}, "least": {"r²SCAN": 0.11, "HSE06": 1.06, "DD-PBE0": 1.52, "HISS": 1.37, "HSE06, relaxed": 1.1}, "most": {"r²SCAN": 0.84, "HSE06": 1.82, "DD-PBE0": 2.27, "HISS": 2.11, "HSE06, relaxed": 1.88}}, "the level (0/−1) over the valence edge, in eV": {"sites": 12, "mean": {"r²SCAN": 0.69, "HSE06": 1.49, "DD-PBE0": 2.0, "HISS": 2.19, "HSE06, relaxed": 1.52}, "standard_deviation": {"r²SCAN": 0.32, "HSE06": 0.38, "DD-PBE0": 0.4, "HISS": 0.48, "HSE06, relaxed": 0.38}, "least": {"r²SCAN": 0.21, "HSE06": 0.93, "DD-PBE0": 1.43, "HISS": 1.56, "HSE06, relaxed": 0.94}, "most": {"r²SCAN": 1.31, "HSE06": 2.22, "DD-PBE0": 2.75, "HISS": 3.07, "HSE06, relaxed": 2.21}}, "the correlation energy U, which is the second electron's level less the first's, in eV": {"sites": 11, "mean": {"r²SCAN": 0.29, "HSE06": 0.02, "DD-PBE0": 0.06, "HISS": 0.32, "HSE06, relaxed": 0.01}, "standard_deviation": {"r²SCAN": 0.42, "HSE06": 0.5, "DD-PBE0": 0.52, "HISS": 0.64, "HSE06, relaxed": 0.49}, "least": {"r²SCAN": -0.26, "HSE06": -0.64, "DD-PBE0": -0.63, "HISS": -0.55, "HSE06, relaxed": -0.62}, "most": {"r²SCAN": 1.01, "HSE06": 0.97, "DD-PBE0": 1.04, "HISS": 1.5, "HSE06, relaxed": 0.94}}, "the formation energy at charge +1, in eV": {"sites": 11, "mean": {"r²SCAN": 5.35, "HSE06": 5.49, "DD-PBE0": 5.89, "HISS": 6.14, "HSE06, relaxed": 5.5}, "standard_deviation": {"r²SCAN": 0.31, "HSE06": 0.31, "DD-PBE0": 0.31, "HISS": 0.33, "HSE06, relaxed": 0.31}, "least": {"r²SCAN": 4.79, "HSE06": 4.99, "DD-PBE0": 5.4, "HISS": 5.71, "HSE06, relaxed": 5.0}, "most": {"r²SCAN": 5.8, "HSE06": 5.95, "DD-PBE0": 6.35, "HISS": 6.58, "HSE06, relaxed": 5.98}}, "the formation energy at charge 0, in eV": {"sites": 12, "mean": {"r²SCAN": 4.6, "HSE06": 4.7, "DD-PBE0": 4.71, "HISS": 4.8, "HSE06, relaxed": 4.69}, "standard_deviation": {"r²SCAN": 0.18, "HSE06": 0.22, "DD-PBE0": 0.23, "HISS": 0.26, "HSE06, relaxed": 0.22}, "least": {"r²SCAN": 4.33, "HSE06": 4.4, "DD-PBE0": 4.4, "HISS": 4.46, "HSE06, relaxed": 4.39}, "most": {"r²SCAN": 4.89, "HSE06": 5.14, "DD-PBE0": 5.17, "HISS": 5.34, "HSE06, relaxed": 5.14}}, "the formation energy at charge −1, in eV": {"sites": 12, "mean": {"r²SCAN": 4.18, "HSE06": 3.99, "DD-PBE0": 3.65, "HISS": 3.87, "HSE06, relaxed": 3.95}, "standard_deviation": {"r²SCAN": 0.33, "HSE06": 0.33, "DD-PBE0": 0.33, "HISS": 0.37, "HSE06, relaxed": 0.32}, "least": {"r²SCAN": 3.51, "HSE06": 3.3, "DD-PBE0": 2.95, "HISS": 3.11, "HSE06, relaxed": 3.25}, "most": {"r²SCAN": 4.59, "HSE06": 4.36, "DD-PBE0": 4.03, "HISS": 4.3, "HSE06, relaxed": 4.32}, "HSE06's_mean_by_the_metals": {"In3Zn": "4.15 at 5 sites", "InGaZn2": "3.83 at 3 sites"}}, "the energy of filling the same site's vacancy from ½N₂, from charge 0 to −1, with electrons at the conduction edge, in eV": {"sites": 10, "mean": {"r²SCAN": 0.47, "HSE06": 0.46, "DD-PBE0": 0.07, "HISS": -0.13, "HSE06, relaxed": 0.44}, "standard_deviation": {"r²SCAN": 0.64, "HSE06": 0.68, "DD-PBE0": 0.68, "HISS": 0.76, "HSE06, relaxed": 0.68}, "least": {"r²SCAN": -0.6, "HSE06": -0.67, "DD-PBE0": -1.06, "HISS": -1.27, "HSE06, relaxed": -0.7}, "most": {"r²SCAN": 1.5, "HSE06": 1.57, "DD-PBE0": 1.19, "HISS": 1.1, "HSE06, relaxed": 1.53}}, "the energy of filling the same site's vacancy from ½N₂, from charge +2 to −1, with electrons at the conduction edge, in eV": {"sites": 8, "mean": {"r²SCAN": 1.06, "HSE06": 0.63, "DD-PBE0": -0.48, "HISS": -0.63, "HSE06, relaxed": 0.53}, "standard_deviation": {"r²SCAN": 0.73, "HSE06": 0.8, "DD-PBE0": 0.81, "HISS": 0.92, "HSE06, relaxed": 0.8}, "least": {"r²SCAN": -0.47, "HSE06": -1.11, "DD-PBE0": -2.23, "HISS": -2.58, "HSE06, relaxed": -1.21}, "most": {"r²SCAN": 2.07, "HSE06": 1.74, "DD-PBE0": 0.65, "HISS": 0.71, "HSE06, relaxed": 1.64}, "note": "Those that have it needn't be typical."}}